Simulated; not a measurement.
{"molecule": "InOF", "what": "The cross section and rate for the ionisation of fluorooxoindium by electrons, with its polarisability, in the gas", "formula": "FInO", "about": "Each species is calculated as one molecule in vacuum, in its lowest form found. Molecules are chosen to fill series, and some have never been made.", "series": ["The ions of MOF, in the gas", "The ions of In(O)X, in the gas"], "method": {"structure": "The lowest form found of the neutral, a singlet, from starts that the learned potential OrbMol-v2 proposed. It was relaxed in ωB97X-D3(BJ), in PySCF.", "cross_section": "The binary-encounter-Bethe (BEB) model of Kim and Rudd (Phys. Rev. A 50, 3954), a formula with no fitted constant, on the binding and kinetic energies of Hartree–Fock orbitals from PySCF 2.15.1. Those are in def2-TZVP. The level with the largest share (100%) of the orbital that ωB97X-D3(BJ)'s ion lacks is moved to ωB97M-V's vertical ionisation energy, as is any that lies above that, and the others keep Hartree–Fock's energies, which are often too deep. The rates depend strongly on those levels, so they're rougher than the peak. It's the total over all the ions that a collision gives, but leaves out excitation followed by autoionisation. Orbitals of like energies are listed together. Atoms beyond Ne have that basis uncontracted, and SBKJC core potentials, after Huo and Kim (Chem. Phys. Lett. 319, 576). Ionisation from those cores is left out.", "on_G₀W₀'s_levels": "The same sum, on ωB97X-D3(BJ)'s orbitals in that basis, with their binding energies from PySCF's G₀W₀ (density-fitted, by analytic continuation), and with no level moved. Each estimates a band of the photoelectron spectrum, without spin–orbit coupling, though beyond about 20 eV a real band often breaks up into satellites. Levels that DFT puts deeper than 40 eV only keep DFT's energies, and are marked so. A level's make-up is Löwdin's, in the free atoms' orbitals.", "dipole_and_polarisability": "ωB97M-V without its VV10 term, in PySCF, with all electrons in x2c-TZVPPall and diffuse functions. The polarisability is the electronic part alone, from the dipole in small static fields."}, "checks_against_measurements": ["On 13 measured peak cross sections of main-group molecules (etchants, CO2 and halides of Si, Ga, Ge and Sn), BEB on Hartree–Fock's levels is off by a mean of 1.54 Å² (20.6%), and it misses the limits that were set beforehand (20% in values, 50% in their differences, and 85% of those with the right sign). Its mean signed error is -9.8%, and its largest is 3.71 Å². Its differences between related molecules are 38% off, and 10 of the 11 that are clearly not zero have the right sign. On those 13, BEB on G₀W₀'s levels is off by 22.7%, and misses the limits too. On 7 more (alcohols, oxides of nitrogen and C2H2), which are too few to judge, the two are off by 12.5% and 20.6%, or 16.1% and 19.5% with a rough value for SiMe4.", "The rates, and the cross sections away from the peak, aren't checked.", "On 240 measured photoelectron bands up to 20 eV, of 50 small closed-shell molecules with no metal (matched in order), G₀W₀ is off by a mean of 0.24 eV (1.6%) and at most 1.0 eV, which passes the limit of 3% that was set beforehand. On 58 measured first bands of closed shells, many with heavy atoms, G₀W₀ is off by a mean of 0.15 eV (1.3%) and at most 0.5 eV, which passes the limit of 3% that was set beforehand. Radicals' aren't checked.", "On 16 measured polarisabilities (of hydrides, halides, three metallocenes and OsO4), ωB97M-V is off by a mean of 0.31 Å³ (3.6%), which passes the limit of 6% that was set beforehand, as do its trends. It had no case like this one, so this counts as unchecked."], "vertical_ionisation_energy_eV": {"ωB97M-V": 9.9, "PBE0-D3(BJ)": 9.88, "r²SCAN-D4": 9.98, "B2GP-PLYP-D3(BJ)": 10.2, "CCSD(T)": 10.2}, "Hartree–Fock_orbitals_[binding_eV,kinetic_eV,electrons]": [[11.6, 58.0, 4, "moved to the ionisation energy"], [12.0, 50.2, 2], [17.1, 82.5, 4], [17.6, 77.0, 2], [28.0, 114.6, 2], [29.5, 122.6, 8], [33.1, 83.5, 2], [42.0, 104.0, 2], [98.9, 89.5, 6], [146.1, 59.7, 2], [558.3, 794.8, 2], [714.8, 1013.5, 2]], "BEB_cross_section_Å²": {"10 eV": 0.0167, "12 eV": 0.391, "15 eV": 1.12, "20 eV": 2.27, "30 eV": 3.98, "50 eV": 5.88, "70 eV": 6.58, "100 eV": 6.78, "200 eV": 5.99, "500 eV": 3.89, "1000 eV": 2.47}, "its_peak": {"eV": 96, "Å²": 6.78}, "BEB_rate_coefficient_for_Maxwellian_electrons_m³_per_s": {"kT = 2 eV": {"value": 1.9e-16, "with_the_methods'_highest_and_lowest_ionisation_energies": [1.6e-16, 2e-16]}, "kT = 3 eV": {"value": 1.4e-15, "with_the_methods'_highest_and_lowest_ionisation_energies": [1.3e-15, 1.5e-15]}, "kT = 5 eV": {"value": 8.6e-15, "with_the_methods'_highest_and_lowest_ionisation_energies": [8e-15, 8.7e-15]}, "kT = 10 eV": {"value": 4.3e-14, "with_the_methods'_highest_and_lowest_ionisation_energies": [4.1e-14, 4.3e-14]}}, "on_G₀W₀'s_levels": {"G₀W₀_levels_[binding_eV,kinetic_eV,electrons,make-up]": [[10.2, 58.9, 4, "89% O 2p"], [12.0, 56.7, 2, "64% O 2p, 20% In 5s"], [14.9, 82.9, 4, "95% F 2p"], [16.0, 73.6, 2, "76% F 2p"], [24.2, 112.6, 2, "63% In 4d, 26% O 2s"], [26.5, 121.2, 8, "100% In 4d"], [28.3, 86.0, 2, "60% O 2s, 28% In 4d"], [36.1, 104.7, 2, "89% F 2s"], [86.6, 89.8, 6, "100% In 4p", "DFT's"], [129.7, 60.5, 2, "100% In 4s", "DFT's"], [522.1, 794.0, 2, "100% O 1s", "DFT's"], [673.4, 1012.9, 2, "100% F 1s", "DFT's"]], "BEB_cross_section_Å²": {"12 eV": 0.311, "15 eV": 1.0, "20 eV": 2.32, "30 eV": 4.21, "50 eV": 6.31, "70 eV": 7.07, "100 eV": 7.3, "200 eV": 6.46, "500 eV": 4.2, "1000 eV": 2.67}, "its_peak": {"eV": 98, "Å²": 7.3}, "BEB_rate_coefficient_for_Maxwellian_electrons_m³_per_s": {"kT = 2 eV": 1.7e-16, "kT = 3 eV": 1.3e-15, "kT = 5 eV": 8.5e-15, "kT = 10 eV": 4.4e-14}, "agreement": "Its first level, at 10.20 eV, is 3% above ωB97M-V's vertical ionisation energy. Its peak is 8% above that on Hartree–Fock's levels, and its rate at kT = 3 eV is 7% below theirs."}, "in_ωB97M-V": {"dipole_moment_D": 2.51, "mean_polarisability_Å³": 5.63}, "atoms_in_ωB97X-D3(BJ)_Å": "In 0.000 0.000 0.000; O 1.702 -0.155 0.626; F -1.780 0.163 -0.652", "run_times": ["ωB97X-D3(BJ) relaxations of a neutral species, with its vibrations, and its single points in four functionals and with spin–orbit coupling, and its ions at that structure, its Hartree–Fock orbitals and its dipole in small fields, in PySCF (3 atoms): 117 s on 4 vCPUs (Intel Xeon).", "ωB97X-D3(BJ) single points of a neutral and its cation, with the neutral's Hartree–Fock orbitals and G0W0 levels, in PySCF (3 atoms): 24 s on 4 vCPUs (AMD EPYC)."]}